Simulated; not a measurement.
{"property": "capture of carriers at a defect's level", "host": "wurtzite AlN", "formula": "AlN", "space_group": "P6_3mc", "defect": "Cr on a site of Al", "symbol": "Cr_Al", "level": "(+1/0)", "series": ["Capture at the levels of Cr_Al in wurtzite AlN", "Capture at the (+1/0) level of Cr_Al in wurtzite AlN, alone and with a neighbouring defect", "Capture at the (+1/0) level of defects on a site of Al in wurtzite AlN", "Capture at the (+1/0) level of Cr on a cation's site, in several hosts"], "method": "Every value is calculated by DFT, and not measured, in our plane-wave PAW DFT code. Each is under its method's name: the screened hybrid HSE06; DD-r²SCAN, which is r²SCAN with a share of 1/ε∞ = 0.236 of unscreened exact exchange; the middle-range hybrid HISS; or plain r²SCAN, whose gap is too narrow. The cell has 160 sites, on r²SCAN's lattice, with one mean-value k-point and smooth cutoffs centred on 480 eV (HSE06 and HISS) and 510 eV (DD-r²SCAN and r²SCAN). Each charge's start came from a search of many sites, shapes and spins in r²SCAN and HSE06. HSE06 relaxed those starts. To find two states that a downhill path joins, one charge's structure is then given the other charge and relaxed. Each method relaxed both states at those spins, and followed each along the line through the minima, with closed shells kept unpolarised. Lower electronic states were searched for at both minima's structures, and not at the other points. The points take a looser SCF tolerance than the default, which moved a test's energy by under 0.2 meV. Where the carrier leaves its orbital on the defect, the difference of the two curves is extended as a straight line. Levels have Kumagai and Oba's correction (Phys. Rev. B 89, 195205), and count from that method's own band edges. The ions beyond the cell are added, as a second vibration that a point charge displaces, to the relaxation energies, Huang–Rhys factors, light, barriers and cross-sections. Cross-sections follow Alkauskas, Yan and Van de Walle (Phys. Rev. B 90, 075202), on each method's anharmonic curves. All take HSE06's electron–phonon coupling with the bands within 26 meV of the edge, uncorrected for the cell's charge, and a point charge's Sommerfeld factor at HSE06's harmonic mean mass. That analysis is by our own code. There is no spin–orbit coupling, dispersion term, vibrational entropy or narrowing of the gap by vibrations.", "lab_check": {"result": "This kind missed most of the marks that were set before it was compared with measurements. Only its levels passed. The figures are HSE06's, mostly for Si, Ge and GaN, and no gate oxide or silicon nitride was checked.", "levels": "Passed in HSE06 and DD-r²SCAN, and missed in the other two. 55 of 57 were found, and missed by 0.13 eV on average (10% of the gap), and by up to 0.67. DD-r²SCAN's missed by 0.13, HISS's by 0.18 and r²SCAN's by 0.28. Differences within a host missed by 0.14 eV, which is 90% of their mean size, though those over 0.2 eV had the right sign in 93% of pairs. The only three in oxides (Ga₂O₃ and ZnO) were all about 0.4 eV too shallow (34 to 71% of their depth). HSE06's gaps of GaN and AlN are 8% too narrow, and the other hybrids' 5 to 16% too wide. Oxides' gaps may be further off.", "relaxation_energies": "Missed. 20 were too large by 0.17 eV on average (53% of the measured mean), as an offset and not a factor, and the other hybrids' were larger still. In GaN about 0.07 eV of that comes from how the measured ones are defined. Changes within a host were good to 28%, and those over 0.1 eV had the right sign in 96% of pairs. Ten phonon energies were 37% too low, largely as they leave out the ions beyond the cell.", "light": "Missed. All 16 energies were too low, by 0.45 eV on average (17%; DD-r²SCAN's missed by 12% and HISS's by 11%) and by up to 1.3 in ZnO, though changes over 0.2 eV within a host all had the right sign. Ten widths in GaN were within 11% on average, but their order was unreliable.", "cross_sections": "Missed badly. 30 of 44 got a value. The 16 that release under three times their relaxation energy were off by a median factor of 10, and by up to 10⁵. The other 14 were off by a median factor of about 6,000, and by up to 10¹⁰ or more, nearly all too low, as were all 7 at attractive centres.", "barriers": "Missed. The cross-sections' own had a value for only 11, which missed by 0.02 eV on average, or as much as their size. Of the 16 classical barriers on the curves, 8 were under 0.1 eV, and the rest were 0.12 to 2.3 eV. So a high barrier or a small cross-section here doesn't show that the real capture is slow."}, "known_error": "A random sample, of 69 levels of 25 defects, was repeated in HSE06 in a cell about twice as large, at one k-point. In gaps over 2 eV the levels moved by 0.3% of the gap on average, the relaxation energies by 1.5% of their mean and the barriers by 5% of theirs. In narrower gaps those were 1.3%, 7% and 27%, the last mostly in a few cases. Cross-sections typically moved under twofold, but at worst by over 10⁵ (in Ge). By the later, fuller set of those repeats, about one in nine distances between the minima, and one in seven Huang–Rhys factors, moved by 10% or more. Searching 26 crossings in all coordinates changed their barriers by about 20% of their mean, and lowered 5 by over 0.1 eV. In a small cell, VASP's HSE06 repeated 172 sums of the two relaxation energies to 0.3% of their mean in the wider gaps, and to 0.5% in the narrower. In one more it ended in another electronic state, and was 55% higher. A barrier that rests on an extended curve is rough. Searching 47 defects again, with three times the random moves, found a state that was over 0.1 eV lower at 5 of their 154 stable charges (3%), all in oxides.", "definitions": "Q is the mass-weighted distance along the straight line from the higher charge's minimum (x = 0) to the lower's (x = 1). A charge's relaxation energy is its energy at the other's structure above its own minimum. Its phonon energy is from the cell's curvature along Q about that minimum, and its Huang–Rhys factor counts the phonons in its relaxation. A barrier on the curves is the least classical energy at which the two states meet, with the carrier at its band's edge. Tunnelling or a crossing off the line can make a real activation energy far lower, and a repulsive centre's field adds to it. Marcus's is (released − λ)²/4λ, for the mean relaxation energy λ, where the two are within twofold. A capture is inverted if it releases more than the final charge's relaxation energy. Light's energies are vertical ones, between the level and that band's edge. They're given where they lie in the gap and both charges keep the carrier on the defect, and don't show that it glows. A width is at half height, for a Gaussian. It takes one vibration along the line for all those in the cell, and so is narrower than they would give wherever soft and stiff ones both take part. A cross-section is for direct capture by many phonons alone, into one final structure, and is the coefficient over √(3kT/m), with the density-of-states mass. It leaves out capture through excited or hydrogen-like states, other vibrations, Auger capture and light, so a real one can be far larger. The carrier is taken to be in its band, though many oxides trap holes by themselves. A host's atom between the sites, with an empty site beside it, has sometimes just swung aside by about 1 Å, with its bonds whole. A small v is a vacancy.", "notes_with_values_in_HSE06_unless_they_name_another_method": ["Some of these results are doubtful; see the notes after them."], "band_gap_eV": {"HSE06": 5.59, "DD-r²SCAN": 6.65, "HISS": 6.62, "r²SCAN": 4.91}, "level_above_valence_band_eV": {"HSE06": 2.48, "DD-r²SCAN": 2.75, "HISS": 2.59, "r²SCAN": 2.24}, "distance_between_the_minima_u½Å": {"HSE06": 1.06, "DD-r²SCAN": 1.11, "HISS": 1.09, "r²SCAN": 1.03}, "longest_move_of_an_atom_Å": {"HSE06": 0.14, "DD-r²SCAN": 0.15, "HISS": 0.15, "r²SCAN": 0.14}, "part_of_each_relaxation_energy_from_ions_beyond_the_cell_eV": 0.2, "states": [{"charge": 1, "net_spin_μB": 2, "structure_in_HSE06": "One Cr lies on a 4-fold site of Al, with 4 N at 1.86 to 1.88 Å.", "relaxation_energy_eV": {"HSE06": 0.87, "DD-r²SCAN": 0.92, "HISS": 0.96, "r²SCAN": 0.79}, "phonon_energy_meV": {"HSE06": 74, "DD-r²SCAN": 73, "HISS": 77, "r²SCAN": 71}, "Huang_Rhys_factor": {"HSE06": 11.0, "DD-r²SCAN": 12.0, "HISS": 12.0, "r²SCAN": 10.0}}, {"charge": 0, "net_spin_μB": 3, "structure_in_HSE06": "One Cr lies on a 4-fold site of Al, with 4 N at 1.95 to 1.98 Å.", "relaxation_energy_eV": {"HSE06": 0.9, "DD-r²SCAN": 0.97, "HISS": 1.01, "r²SCAN": 0.82}, "phonon_energy_meV": {"HSE06": 71, "DD-r²SCAN": 70, "HISS": 73, "r²SCAN": 69}, "Huang_Rhys_factor": {"HSE06": 12.0, "DD-r²SCAN": 13.0, "HISS": 13.0, "r²SCAN": 11.0}}], "electron_capture": {"reaction": "Cr_Al(+1) + e⁻ → Cr_Al(0)", "centre": "attractive", "energy_released_eV": {"HSE06": 3.11, "DD-r²SCAN": 3.89, "HISS": 4.03, "r²SCAN": 2.67}, "barrier_rests_on_an_extended_curve_in": "HSE06, DD-r²SCAN, HISS and r²SCAN", "Marcus's_barrier_eV": {"HSE06": 1.39, "DD-r²SCAN": 2.31, "HISS": 2.35, "r²SCAN": 1.07}, "emitted_light_eV": {"HSE06": 2.21, "DD-r²SCAN": 2.93, "HISS": 3.02, "r²SCAN": 1.85}, "its_width_at_0_K_eV": {"DD-r²SCAN": 0.67, "HISS": 0.69, "r²SCAN": 0.61}, "absorbed_light_that_frees_the_carrier_eV": {"HSE06": 3.98, "DD-r²SCAN": 4.81, "HISS": 4.99, "r²SCAN": 3.46}, "doubts_on_the_cross_section": "In HSE06 the capture releases over three times its relaxation energy, where one vibration gives far too little, and other routes usually take over. An attractive centre often captures much faster through its hydrogen-like states.", "direct_multiphonon_cross_section_at_300_K_cm²": {"HSE06": 1.4e-24, "DD-r²SCAN": "under 1e-24", "HISS": "under 1e-24", "r²SCAN": 6.7e-23}, "in_HSE06": {"coupling_eV_per_u½Å": 0.003, "coupling_taken_at": "Cr_Al(0)", "Sommerfeld_factor_at_300_K": 11.0, "coefficient_at_300_K_cm³_per_s": 3e-17, "cross_section_cm²": {"150 K": 1.4e-24, "450 K": 3.8e-24}, "its_activation_energy_near_300_K_eV": 0.03}}, "hole_capture": {"reaction": "Cr_Al(0) + h⁺ → Cr_Al(+1)", "centre": "neutral", "energy_released_eV": {"HSE06": 2.48, "DD-r²SCAN": 2.75, "HISS": 2.59, "r²SCAN": 2.24}, "Marcus's_barrier_eV": {"HSE06": 0.72, "DD-r²SCAN": 0.87, "HISS": 0.65, "r²SCAN": 0.64}, "emitted_light_eV": {"HSE06": 1.61, "DD-r²SCAN": 1.83, "HISS": 1.63, "r²SCAN": 1.45}, "its_width_at_0_K_eV": {"HSE06": 0.61, "DD-r²SCAN": 0.61, "HISS": 0.63, "r²SCAN": 0.58}, "absorbed_light_that_frees_the_carrier_eV": {"HSE06": 3.39, "DD-r²SCAN": 3.72, "HISS": 3.6, "r²SCAN": 3.06}, "doubts_on_the_cross_section": "The coupling along the line is very weak, as it is where symmetry forbids it, so other vibrations, or a band just past the edge, may carry the capture.", "direct_multiphonon_cross_section_at_300_K_cm²": {"HSE06": 1.7e-23, "DD-r²SCAN": 1e-24, "HISS": 2.3e-23, "r²SCAN": 7.1e-23}, "its_range_among_the_hybrids_in_decades": 1.4, "in_HSE06": {"coupling_eV_per_u½Å": 0.0021, "coupling_taken_at": "Cr_Al(0)", "Sommerfeld_factor_at_300_K": 1.0, "coefficient_at_300_K_cm³_per_s": 1.6e-16, "cross_section_cm²": {"150 K": 1.3e-23, "450 K": 4.1e-23}, "its_activation_energy_near_300_K_eV": 0.04}}, "agreement_between_methods": {"the_level_lies": {"in the gap's lower half": "HSE06, DD-r²SCAN, HISS and r²SCAN"}, "the_lower_barrier_on_the_curves_is": {"the hole's": "HSE06, DD-r²SCAN, HISS and r²SCAN"}, "the_electron's_capture_is": {"inverted": "HSE06, DD-r²SCAN, HISS and r²SCAN"}, "the_hole's_capture_is": {"inverted": "HSE06, DD-r²SCAN, HISS and r²SCAN"}, "range_of_λ_among_the_hybrids_as_percent_of_its_mean": 11}, "atoms_in_HSE06": {"orbital_that_takes_the_carrier": "By Löwdin's projections at x = 0.5 and one k-point, which can make like atoms differ, it has 60% on Cr1 (mostly d), 14% on N3 (mostly p) and 10% on N2 (mostly p), and 1% on the half of the atoms that is furthest from the defect.", "bonds_and_near_distances_that_change_most_Å_from_+1_to_0": ["N3–Cr1 1.861 → 1.975", "N2–Cr1 1.861 → 1.962", "N1–Cr1 1.861 → 1.947", "N4–Cr1 1.884 → 1.969", "N3–Al2 1.929 → 1.855", "N2–Al1 1.929 → 1.856"], "columns": "atom | place at x = 0, in Å from the defect's middle | move to x = 1, in Å | moments at x = 0 and 1, in μB | Bader charges likewise", "nearest_atoms": ["Cr1 | 0.00 0.00 0.00 | -0.02 0.01 -0.03 | 1.89 2.67 | 1.80 1.64", "N1 | 1.54 -0.89 -0.55 | 0.06 -0.05 -0.02 | 0.00 0.03 | -2.12 -2.25", "N2 | -1.54 -0.89 -0.55 | -0.08 -0.09 -0.01 | 0.00 0.04 | -2.13 -2.29", "N3 | 0.00 1.78 -0.55 | 0.02 0.14 -0.02 | 0.00 0.05 | -2.13 -2.31", "N4 | 0.00 0.00 1.88 | -0.01 0.01 0.06 | 0.01 0.03 | -2.14 -2.25", "Al1 | -1.55 -2.72 0.05 | -0.01 -0.01 0.00 | 0.01 0.02 | 2.48 2.48", "Al2 | 1.58 2.71 0.05 | -0.01 0.02 0.00 | 0.01 0.02 | 2.48 2.48"]}, "curves_in_HSE06": {"columns": "x | Q in u½Å | the cell's energy in eV above its own minimum, of Cr_Al(+1) | of Cr_Al(0). Brackets mark a point that the curve leaves out, as one charge's electrons are changing their state there or before it, and a dash one that wasn't obtained.", "points": ["-1.76 | -1.86 | 2.615 | –", "-1.32 | -1.39 | 1.414 | –", "-0.88 | -0.94 | 0.614 | –", "-0.44 | -0.47 | 0.150 | (1.461)", "0.00 | 0.00 | 0.000 | (0.704)", "0.25 | 0.26 | 0.045 | 0.392", "0.50 | 0.53 | 0.175 | 0.172", "0.75 | 0.79 | 0.385 | 0.042", "1.00 | 1.06 | 0.670 | 0.000", "1.45 | 1.54 | 1.360 | 0.134", "1.96 | 2.08 | 2.369 | 0.589", "2.50 | 2.65 | 3.650 | 1.387", "3.08 | 3.26 | 5.228 | 2.585"]}, "host_crystal": {"primitive_cell_Å": ["3.1071 0.0000 0.0000", "-1.5536 2.6908 0.0000", "0.0000 0.0000 4.9789"], "supercell_matrix": [[-4, 0, 0], [1, -2, 2], [2, 5, 0]], "nearest_image_Å": 12.4, "means_over_directions_in_r²SCAN": {"optical_permittivity": 4.24, "static_permittivity": 8.23, "mean_longitudinal_optical_phonon_meV": 113}, "masses_of_one_band_and_valley_in_HSE06": {"electron": {"density_of_states": 0.3, "harmonic_mean": 0.3}, "hole": {"density_of_states": 1.6, "harmonic_mean": 0.64}}}, "notes_on_the_results": {"notes_with_values_in_HSE06_unless_they_name_another_method": ["In HSE06 the carrier changes its orbital on the defect between the minima. The curves keep to one orbital, so barriers beyond that change are less sure."]}, "run_times": ["HSE06 relaxation and search for lower electronic states in our DFT code, 3 runs (160 atoms): 17 to 35 s each on one H100.", "HSE06 in our DFT code: both charges' relaxations, the points of both curves, and the searches for lower electronic states (160 atoms): 196 s on one H100.", "HSE06 relaxation of the perfect supercell, and band edges in the primitive cell, in our DFT code (160 atoms): 16 s on one H200.", "HSE06 electron–phonon couplings with the band edges in our DFT code (160 atoms): 127 s on one H100.", "DD-r²SCAN in our DFT code: both charges' relaxations, the points of both curves, and the searches for lower electronic states (160 atoms): 263 s on one H100.", "DD-r²SCAN relaxation of the perfect supercell, and band edges in the primitive cell, in our DFT code (160 atoms): 17 s on one H200.", "HISS in our DFT code: both charges' relaxations, the points of both curves, and the searches for lower electronic states (160 atoms): 276 s on one H100.", "HISS relaxation of the perfect supercell, and band edges in the primitive cell, in our DFT code (160 atoms): 34 s on one H200.", "r²SCAN in our DFT code: both charges' relaxations, the points of both curves, and the searches for lower electronic states (160 atoms): 860 s on 32 vCPUs (AMD EPYC 9755).", "r²SCAN relaxation of the perfect supercell, and band edges in the primitive cell, in our DFT code (160 atoms): 12 s on one H200."]}